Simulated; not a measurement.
{"formula": "MgCd4S5", "space_group": "I-4", "property": "point defect", "of": {"defect": "Mg on Cd's site"}, "method": {"name": "r²SCAN+rVV10 supercell at one k-point, searched from several starting structures in PBEsol, corrected for its size, and set against HSE06's band edges", "program": "VASP 6.6.1, with our DFT code for the band edges and the permittivity, and pydefect 0.10.1 for the correction"}, "notes": ["Charges from +2 to −2 were calculated, in a supercell of 50 atoms whose images lie 10.9 Å apart. There, at one mean-value k-point, away from Γ, VASP relaxed 14 defect structures with PBEsol, and then, with r²SCAN+rVV10, the best at each charge that the defect held. A relaxation stops, often at its first step in the second functional, once it is predicted to gain under 4 meV more in the first or 8 meV in the second, and that gain is counted. One that runs out of steps may have up to 50 meV left. The size correction (after Kumagai and Oba) uses a static permittivity of 8.2.", "An electron that might trap itself beside it wasn't sought. Only the nearest neighbours are listed, so longer bonds may be left out. HSE06 often makes so wide a gap too narrow, by a few tenths of an eV or, in the widest, by over 2 eV, so levels may lie further from one edge or both than is given, and one just inside the true gap may be missed. The edges' error also passes into the formation energies of charged states, and of those with a shallow or localised carrier.", "The remaining notes are on the crystal's structure and ground state.", "The gap in r²SCAN+rVV10 is typically 20 to 30% too narrow, by our tests."], "structure": {"cell": {"a": 9.181, "c": 5.81}, "sites": [["Mg", "2a", 0, 0, 0], ["Cd", "8g", 0.1005, 0.2981, 0.5008], ["S", "2c", 0, 0.5, 0.25], ["S", "8g", 0.0966, 0.8053, 0.7585]], "relaxed_in": "r²SCAN+rVV10", "starting_structure": "a calculated one, made by putting other elements into a structure from the Materials Project or the Crystallography Open Database and relaxing it with the learned potential PET-OMat"}, "values": {"host_band_gap_eV": 2.58, "stable_charges": [0], "transition_levels": [], "formation_energy_with_fermi_level_at_valence_band_top_eV": {"+2": 0.58, "0": 0.08}, "formation_energy_with_fermi_level_in_mid_gap_eV": 0.08, "growth_for_these_energies": {"favours_the_defect": "most", "chemical_potentials_from_elements_at_0_K_eV": {"Mg": -1.83, "Cd": 0.0}, "in_equilibrium_with": ["the phases into which the crystal would decompose, in its place", "solid CdS from the Materials Project", "solid MgS from the Materials Project"]}}, "ground_state": {"method": "r²SCAN+rVV10", "program": "our DFT code", "energy_above_hull_meV_per_atom": 14, "magnetic_order": "none"}, "notes_on_the_results": {"notes": ["Aligned by the mean electrostatic potential, HSE06's valence-band top lies 0.38 eV below r²SCAN+rVV10's, and its conduction-band bottom 0.23 eV above r²SCAN+rVV10's, whose gap is 1.97 eV with the supercell's settings. Unless it is said below, a deep level stays put while those edges move, so its depth changes by that edge's shift.", "The defect is neutral at every Fermi level, with no level in the gap. No positive state was found to be stable in the gap (though the crossing (+2/0) lies only 0.25 eV inside the valence band).", "At a charge of 0, it has 4 S at 2.47 Å, where Cd had 4 S at 2.53 Å.", "At a charge of +2 it or the atoms near it can rearrange, but the best such structure that was found misses being stable by 0.50 eV where it comes nearest: it has 4 S at 2.35 to 2.48 Å, where Cd had 4 S at 2.53 Å, and lies 0.5 Å off the site, and 2 S atoms have moved 1.0 to 1.1 Å off their sites, and two S have formed a bond of 2.13 Å.", "These energies put the crystal 14 meV per atom above its competing phases of other formulas, which is within the functional's error, so it is taken as level with them, which narrows the chemical potentials' range or fixes them."], "on_the_method": {"known_error": "This sort of defect wasn't checked systematically, but donors' levels deeper than 0.1 eV were 0.4 eV from measured ones on average, and anion vacancies' 0.6 eV; formation energies were 0.5 eV off for Schottky and Frenkel pairs, nearly all in halides, and a like calculation of neutral oxygen vacancies was 0.8 eV off."}}, "run_times": {"this_property": ["Our DFT code, r²SCAN single point, 2 runs (10 atoms): 8 s (45 k-points) and 16 s (160 k-points) on 4 vCPUs (AMD EPYC).", "Our DFT code, r²SCAN single point with band energies, 2 runs (10 atoms, 45 k-points): 8 s (bands at 3 k-points) and 15 s (bands at 42 k-points) on 4 vCPUs (AMD EPYC).", "Our DFT code, HSE06 single point (10 atoms, 45 k-points): 36 s on 16 vCPUs (AMD EPYC).", "Our DFT code, r²SCAN single point with band energies (10 atoms, 5×5×5 k-mesh, bands at 4 k-points): 12 s on 4 vCPUs (AMD EPYC).", "Our DFT code, r²SCAN DFPT Γ-point phonons, permittivity and Born charges with their ground state (10 atoms, 81 k-points, further k-points of its own for the field's response): 50 s on 16 vCPUs (AMD EPYC).", "pydefect, finite-size charge corrections, 14 runs: 2 to 3 s each on 4 vCPUs (AMD EPYC), summing to 32 s.", "Its runs, timed or not, include those on the perfect crystal, and any on an element, but not those behind its hull of competing phases."]}}